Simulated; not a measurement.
{"formula": "Li2MgIrO4", "space_group": "P2/m", "property": "relaxed structure and formation energy", "method": {"name": "r²SCAN", "program": "Our DFT code, and our DFT code for spin–orbit coupling, in r²SCAN's locally collinear form", "known_error": "On oxides and halides in our tests, it missed measured formation enthalpies by 0.07 eV per atom and volumes by 1% on average. Its competing phases and elements may have used any of our builds. Put on one zero, their energies agreed within 0.13 meV per atom in nine of ten, but about one magnetic run in fifty ended in another state."}, "notes": ["A learned potential took the relaxation's first steps, and DFT finished it. No distortion of lower symmetry was looked for, except any that an order of spins or orbitals brings, so the crystal may be unstable against one.", "The hull is built from a list of measured and predicted phases of these elements, in the same method. Most of those were relaxed by a learned potential and then loosely by DFT, which in a few left the potential's cell as it was.", "In our tests the cohesive energies of 22 transition metals missed by 0.4 eV per atom on average, and a compound carries its elements' errors in proportion.", "The states at the Fermi level are averaged over about 0.1 eV.", "A label such as Li1 counts that element's sites, in the structure's order.", "The formation energy is relative to bcc Li, hcp Mg, fcc Ir and O₂ molecules.", "Our list of phases has no other structure of this formula, so none was compared.", "Without a U, r²SCAN can turn an insulating oxide or halide with moments into a metal.", "The magnetic orders were compared without spin–orbit coupling, which is strong on Ir, and can change which is lowest.", "r²SCAN can give a metal moments that are too large, or that the real one lacks, and can choose the wrong order."], "caution": "Some of these results are doubtful; see the notes after them.", "values": {"formation_energy_eV_per_atom": -1.874, "energy_above_hull_meV_per_atom": 37, "cohesive_energy_eV_per_atom": 4.79, "band_gap_eV": 0.0, "states_at_fermi_level_per_eV_per_atom": 0.34, "unenhanced_sommerfeld_coefficient_mJ_per_K2_per_mol_of_atoms": 0.81, "density_g_per_cm3": 6.58, "volume_Å3_per_atom": 9.29, "magnetic_order": "ferromagnetic", "kind_of_order_is_decided_in_this_method": false, "net_moment_μB_per_formula_unit": 1.0, "formation_energy_with_spin_orbit_eV_per_atom": -1.895, "band_gap_with_spin_orbit_eV": 0.0, "states_at_fermi_level_with_spin_orbit_per_eV_per_atom": null, "dimensions_of_bonding": 3, "is_polar": false, "nearest_neighbours_Å": {"Ir–O": 2.02, "Li–O": 2.06, "Mg–O": 2.06}, "neighbours": {"Li1": "6 O (2 at 2.10 and 4 at 2.22 Å) [LiO₆ octahedron]", "Li2": "6 O (2 at 2.06 and 4 at 2.17 Å) [LiO₆ octahedron, angles 86 to 94°]", "Mg": "6 O (2 at 2.06 and 4 at 2.08 Å) [MgO₆ octahedron, angles 85 to 95°]", "Ir": "6 O (2 at 2.02 and 4 at 2.03 Å) [IrO₆ octahedron, angles 82 to 98°]", "O1": "1 Ir at 2.02 Å, 2 Mg at 2.08 Å and 3 Li (1 at 2.10 and 2 at 2.17 Å)", "O2": "2 Ir at 2.03 Å, 3 Li (1 at 2.06 and 2 at 2.22 Å) and 1 Mg at 2.06 Å"}, "shortest_distances_of_other_pairs_Å": {"Li–Mg": 2.95, "Li–Ir": 2.95, "Li–Li": 2.96, "Mg–Ir": 2.96, "Mg–Mg": 3.06, "Ir–Ir": 3.06}, "lowest_mixture_of_other_formulas": [{"formula": "Li2IrO3", "space_group": "C2/m", "share_of_atoms": 0.75, "formation_energy_eV_per_atom": -1.557, "structure_is_by_analogy": true}, {"formula": "MgO", "space_group": "Fm-3m", "share_of_atoms": 0.25, "formation_energy_eV_per_atom": -2.973, "structure_is_from": "the Materials Project"}], "energy_above_that_mixture_meV_per_atom": 37}, "structure": {"cell": {"a": 5.047, "b": 3.064, "c": 5.073, "beta": 108.69}, "sites": [["Li", "1a", 0, 0, 0], ["Li", "1f", 0, 0.5, 0.5], ["Mg", "1e", 0.5, 0.5, 0], ["Ir", "1g", 0.5, 0, 0.5], ["O", "2m", 0.2667, 0, 0.7565], ["O", "2n", 0.2732, 0.5, 0.2737]], "relaxed_in": "r²SCAN", "before_relaxation": {"source": "a calculated one, made by putting other elements into a structure from the Materials Project or the Crystallography Open Database and relaxing it with the learned potential PET-OMat", "space_group": "P2/m", "cell": {"a": 5.066, "b": 3.113, "c": 5.118, "beta": 107.97}, "sites": [["Li", "1a", 0, 0, 0], ["Li", "1f", 0, 0.5, 0.5], ["Mg", "1e", 0.5, 0.5, 0], ["Ir", "1g", 0.5, 0, 0.5], ["O", "2m", 0.2653, 0, 0.7596], ["O", "2n", 0.2751, 0.5, 0.2779]]}}, "notes_on_the_results": {"notes": ["The values with spin–orbit coupling rest on a further run, with no atom moved and the spins started along c. All the others leave it out. In our tests on six compounds, our DFT code and VASP differed by 0.01 eV per atom on average in the coupling's effect on the formation energy. The states vary steeply with energy near the Fermi level, so their average can be far from the density at that level itself.", "Through its 6 O, Li1 shares edges with 6 Li, 4 Mg and 2 Ir, and corners with 6 Ir. Through its 6 O, Li2 shares edges with 6 Li, 2 Mg and 4 Ir, and corners with 6 Mg. Through its 6 O, Mg shares edges with 6 Li, 2 Mg and 4 Ir, and corners with 6 Li. Through its 6 O, Ir shares edges with 6 Li, 4 Mg and 2 Ir, and corners with 6 Li.", "The magnetic order is undecided, since the lowest states are too close to rank with confidence.", "The spins' common axis was held where it started, and another may be lower in energy.", "With spin–orbit coupling, Ir's spin density can point many ways within each atom, and r²SCAN has no unique form for that. The run with it takes the locally collinear form, which follows the spin's direction at each point. The gap and Ir's spin can depend strongly on that choice, and on the code. The projected form, which is our DFT code's default and takes only the spin along one axis, tends to give narrower gaps, and the multicollinear form wider ones. None is known to be the most accurate. We haven't tested this form's energies or densities of states against another code."]}, "run_times": {"relaxation_and_ground_state": ["Our DFT code, r²SCAN single point, 7 runs (8 atoms): from 9 s (336 k-points, light settings) to 20 s (384 k-points, spin-polarised, light settings) on 4 vCPUs (Intel Xeon), summing to 1.7 min.", "Our DFT code, r²SCAN single point, 12 runs (spin-polarised): from 5 s (16 atoms, 192 k-points, light settings) to 22 s (32 atoms, 84 k-points, light settings) on 16 vCPUs, summing to 2.2 min.", "Our DFT code, r²SCAN relaxation, 2 runs (spin-polarised, 6 steps): 19 s (8 atoms, 540 k-points) and 25 s (16 atoms, 288 k-points) on 16 vCPUs (Intel Xeon).", "Our DFT code, r²SCAN single point with band energies, 3 runs (8 atoms, 1,152 k-points, spin-polarised): from 16 s (bands at 37 k-points) to 26 s (bands at 768 k-points) on 16 vCPUs (Intel Xeon), summing to 59 s.", "Our DFT code, r²SCAN single point (8 atoms, 250 k-points, with the density of states on a finer mesh, spin-polarised): 31 s on 4 vCPUs (Intel Xeon).", "Our DFT code, r²SCAN+SOC single point (8 atoms, 250 k-points, with the density of states on a finer mesh): 5.8 min on 4 vCPUs (Intel Xeon).", "Together these used 95 vCPU-minutes."]}}